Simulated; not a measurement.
{"step": "Al(N(CH3)2)(hfac)* → Al(N(CH3)2)* + hfac*", "abbreviations": {"hfac": "hexafluoroacetylacetonate, C5HO2F6"}, "face": "θ-CuAl₂(001)", "about": "Part of a network of reactions for the thermal atomic layer deposition of CuAl2 on itself. The slab was cut from the crystal at rev-vdW-DF2's lattice (a = 6.044, c = 4.870 Å), and is 7.1 Å thick, with its lowest 55% of atoms held and Al outermost. In rev-vdW-DF2 it had the lowest surface energy of 29 endings of 9 low-index faces that aren't polar, each in its smallest cell, at chemical potentials midway between those of the film's equilibria with its two neighbouring solids. In rev-vdW-DF2's tests of this slab with Cl, CO and an adatom, a finer k-mesh than the energies' moved an energy of adsorption by up to 0.07 eV (5.8%), a wider cell (where the site was the same) by 0.02 eV (1.8%), and more held layers by 0.10 eV (8.0%), where the percentages are of those energies' mean size. The film is taken to be this form of the crystal, though it may grow in another, or be amorphous.", "method": "Plane-wave PAW DFT in our DFT code. rev-vdW-DF2 made the structures and vibrations, from starts that learned potentials proposed, and r²SCAN+rVV10, optB88-vdW and RPBE are single points on those structures. optB88-vdW is close kin to rev-vdW-DF2, so their agreement shows little, and RPBE has no dispersion, so it binds large fragments too weakly. A star marks what is adsorbed. Each fragment is alone in its cell on a clean face, where a film that grows is crowded and rough. Energies are electronic, with no zero-point energy unless they say so. The slab is Al80Cu30, with its lowest 60 atoms held, in a cell of 1.83 nm² by 27.5 Å, with a dipole correction. Its k-mesh is 2×2 shifted for structures and 3×3 for energies, which are extrapolated from a Gaussian smearing of 0.2 eV. Each energy had a search for lower electronic states. rev-vdW-DF2's also tested for a magnet, and the other methods have spin only where it found one. Wavenumbers are with the slab held still, so by the reduced mass the stretch of a bond to one of its atoms is too low, by up to about half where that atom is much the lighter. Reactants and products are each at their lowest found, and apart, from runs that aren't among those timed here. Atoms count as bonded within 1.22 times the sum of their covalent radii plus 0.1 Å, and hollows of different stacking aren't told apart.", "search": "The learned potential PET-MAD began 32 scans, and refined the lowest, which it also tried at 24 other places. Another learned potential climbed from 32 copies of the lowest tops. A second search began from a low pose of Al(N(CH3)2)(hfac)* that DFT had relaxed. DFT tried 3 of the lowest paths, and a lower one may exist. Moves between sites and conformers are taken to be faster than the step. One calculator jumped between all these structures, which is the likely cause of any warning on its trajectory's energy.", "known_errors": ["Against 15 barriers of small molecules on Ru, Rh, Ir and NiAl, derived from measurements (three are those of functionals that match molecular beams, one of them RPBE), the mean absolute error was 0.41 eV (46% of the mean size) in rev-vdW-DF2, 0.50 (55%) in r²SCAN+rVV10, 0.35 (39%) in optB88-vdW and 0.16 (18%) in RPBE. On average rev-vdW-DF2 put the 7 from the gas 0.56 eV (77%) too low, the 5 splittings on the surface 0.29 eV (31%) too low and the 3 recombinations 0.28 eV (22%) too high. In rev-vdW-DF2, 29 differences between them of over 0.2 eV (0.87 on average) were 58% off, and 86% had the right sign. So rev-vdW-DF2 missed our pass mark (0.2 eV and 25%, with differences under 50% off and 85% right in sign). RPBE met it. Trends between faces are barely tested. No measured case had a halogen, a precursor or a large ligand, or was on Mo or a silicide.", "In all 26 whole reactions that were checked against tabulated enthalpies (of metal halides, carbonyls and RuO₄), all four methods put the way from the gaseous precursor to the film too far uphill, by a mean 1.6 to 1.9 eV a molecule (47% to 57% of the mean size). Their spread doesn't show this error, and how it's shared among the steps is unknown.", "A random 162 steps were searched again on PET-MAD alone, about three times as hard and from another seed. In rev-vdW-DF2 its top was over 0.1 eV lower (about 14% of a typical barrier) in 24, and that much higher in 11. Only 10 of the lower ones were converged saddles that lead to the products, and those were at most 0.5 eV lower.", "As a test of the program alone, VASP made r²SCAN+rVV10 single points on the same structures for 1099 steps of smaller fragments without spin. Its barriers differed from our DFT code's by a mean 0.004 eV (0.6% of their mean size), and by at most 0.03."], "outcome": "The top is a saddle that was converged on DFT's forces, with a negative curvature along its mode. DFT relaxations from its two sides gave the structures before and after it. Those could stop at 0.05 eV/Å, so either may be a shelf and no true minimum.", "top_above_the_reactants_eV": {"rev-vdW-DF2": 1.02, "r²SCAN+rVV10": 1.25, "optB88-vdW": 0.97, "RPBE": 1.38, "range": "0.41 eV, 35% of their mean size (0.28 eV without RPBE)"}, "reaction_energy_eV": {"rev-vdW-DF2": 0.3, "r²SCAN+rVV10": 0.5, "optB88-vdW": 0.28, "RPBE": 0.51, "range": "0.23 eV, 58% of their mean size (0.22 eV without RPBE)", "signs": "agree"}, "rates": {"about": "By transition-state theory, at kT/h over the highest in free energy of the top and the two sides, with no tunnelling, diffusion or count of equivalent paths. Where two fragments meet, a constant is per site, and is to be multiplied by both coverages. The adsorbate's atoms vibrate harmonically on a rigid slab, with imaginary modes and those under 50 cm⁻¹ raised to that, which understates the entropy of what is loosely bound.", "°C": [200, 300, 400], "forward": {"rev-vdW-DF2_zero_point_change_to_the_top_eV": -0.05, "rev-vdW-DF2_prefactor_over_the_top_at_300_°C_per_s": "4.7e+12", "log10_rate_constant_per_s": {"rev-vdW-DF2": [2.3, 4.2, 5.5], "r²SCAN+rVV10": [-0.2, 2.1, 3.7], "optB88-vdW": [2.8, 4.5, 5.8], "RPBE": [-1.6, 1.0, 2.7], "range": [4.4, 3.5, 3.1], "range_without_RPBE": [3.0, 2.4, 2.1]}}, "backward": {"rev-vdW-DF2_zero_point_change_to_the_top_eV": 0.03, "rev-vdW-DF2_prefactor_over_the_top_at_300_°C_per_s": "1.9e+13", "log10_rate_constant_per_s": {"rev-vdW-DF2": [5.3, 6.7, 7.7], "r²SCAN+rVV10": [4.9, 6.4, 7.5], "optB88-vdW": [5.6, 7.0, 7.9], "RPBE": [3.7, 5.4, 6.6], "range": [1.9, 1.6, 1.3], "range_without_RPBE": [0.7, 0.6, 0.4]}}}, "in_rev-vdW-DF2": {"apart": {"Al(N(CH3)2)(hfac)*": "Al to 3 Al; N to 1 Al; O to 1 Al; C to 1 Al", "Al(N(CH3)2)*": "Al to 4 Al and 1 Cu; N to 1 Al", "hfac*": "O to 2 Al (×2); C to 1 Al (×2); C to 2 Al"}, "along_the_path": {"before": {"eV_against_the_top_on_the_structures_mesh": -0.21, "parting_Al1–O11_Å": 1.96, "bonded": "Al to 2 Al; N to 1 Al; O to 1 Al; C to 1 Al; O to 2 Al"}, "top": {"eV_against_the_top_on_the_structures_mesh": 0.0, "parting_Al1–O11_Å": 2.64, "bonded": "Al to 3 Al; N to 1 Al; O to 1 Al; C to 1 Al; O to 2 Al"}, "after": {"eV_against_the_top_on_the_structures_mesh": -0.09, "parting_Al1–O11_Å": 3.4, "bonded": "Al to 3 Al; N to 1 Al; O to 1 Al; C to 1 Al; O to 2 Al"}}, "at_the_top": {"bonds_to_the_slab_Å": {"Al1–Al(s)": [2.67, 2.85, 3.06], "N6–Al(s)": [1.99], "O11–Al(s)": [1.87], "C15–Al(s)": [2.08], "O16–Al(s)": [1.92, 1.93]}, "own_bonds_Å": {"Al1–N6": 2.03, "C2–N6": 1.48, "N6–C7": 1.48, "O11–C12": 1.34, "C12–C13": 1.36, "C13–C15": 1.49, "C15–O16": 1.46, "C15–C17": 1.53, "C17–F18": 1.36, "C17–F19": 1.37, "C17–F20": 1.36, "C12–C21": 1.52, "C21–F22": 1.36, "C21–F23": 1.35, "C21–F24": 1.36}, "bader_charge_e": -2.81, "bader_charges_e": {"Al1": 0.72, "C2": 0.28, "N6": -1.52, "C7": 0.29, "O11": -1.34, "C12": 0.6, "C13": -0.08, "C15": -0.07, "O16": -1.4, "C17": 1.7, "F18": -0.62, "F19": -0.66, "F20": -0.64, "C21": 1.72, "F22": -0.65, "F23": -0.63, "F24": -0.62}, "work_function_eV": {"clean": 4.06, "with_it": 4.19}, "largest_move_of_a_slab_atom_Å": 0.7, "wavenumbers_cm-1": "82i 36 44 49 55 63 73 94 110 126 151 157 170 182 186 204 223 236 242 262 266 286 290 315 358 366 409 429 468 478 481 499 518 566 579 621 661 688 737 792 820 860 879 925 1012 1014 1036 1054 1068 1083 1087 1104 1118 1126 1164 1200 1241 1321 1381 1411 1416 1430 1436 1450 1585 2882 2895 2941 2948 2990 3057 3102", "structure_Å": "Al1 0.00 0.00 2.30; C2 1.57 2.29 2.91; H3 2.35 1.70 2.41; H4 1.58 2.04 3.99; H5 1.83 3.36 2.80; N6 0.24 2.02 2.32; C7 -0.75 2.82 3.08; H8 -0.79 2.50 4.13; H9 -0.47 3.89 3.05; H10 -1.76 2.71 2.66; O11 -2.58 0.52 2.11; C12 -3.75 0.23 2.71; C13 -4.92 0.90 2.56; H14 -5.79 0.53 3.10; C15 -5.08 2.25 1.93; O16 -3.85 2.67 1.26; C17 -5.35 3.24 3.05; F18 -4.39 3.23 4.02; F19 -5.41 4.53 2.60; F20 -6.54 2.97 3.66; C21 -3.66 -0.99 3.61; F22 -3.17 -2.08 2.96; F23 -4.86 -1.34 4.14; F24 -2.81 -0.74 4.64; Al(s) -0.80 -0.70 -0.15; Al(s) 2.18 -0.48 0.21; Al(s) 0.09 2.06 0.34; Al(s) -2.75 1.32 0.43; Al(s) -6.38 2.38 0.30; Al(s) -3.68 4.25 0.18"}}, "notes": ["Whatever has over nine atoms other than H is in a wider cell than the rest. Each energy is taken against its own cell's clean slab."], "notes_on_the_results": {"doubts": ["hfac* moves an atom of the slab by 0.89 Å, so it doesn't simply lie on the face as that was cut."]}, "run_times": ["a search for a fragment's poses with the learned potential PET-MAD (134 atoms): 1,721 s on 16 vCPUs (AMD EPYC).", "a search for a step's saddles with the learned potential PET-MAD, 2 runs (134 atoms): 3,167 to 6,074 s each on 16 vCPUs (AMD EPYC, Intel Xeon).", "rev-vdW-DF2 search for a saddle and its ends in our DFT code, with the learned potential PET-MAD choosing the steps, 3 runs (134 atoms): 1,049 to 9,211 s each on 16 vCPUs (AMD EPYC, Intel Xeon).", "rev-vdW-DF2 relaxation of a slab in our DFT code (110 atoms): 31 s on 16 vCPUs (AMD EPYC).", "rev-vdW-DF2 single point on a slab in our DFT code, with a search for lower electronic states, 3 runs (110 to 134 atoms): 26 to 778 s each on 16 vCPUs (AMD EPYC, Intel Xeon).", "r²SCAN+rVV10 single point on a slab in our DFT code, with a search for lower electronic states, 2 runs (110 to 134 atoms): 165 to 441 s each on 16 vCPUs (AMD EPYC, Intel Xeon).", "optB88-vdW single point on a slab in our DFT code, with a search for lower electronic states, 2 runs (110 to 134 atoms): 61 to 141 s each on 16 vCPUs (AMD EPYC, Intel Xeon).", "RPBE single point on a slab in our DFT code, with a search for lower electronic states, 2 runs (110 to 134 atoms): 47 to 120 s each on 16 vCPUs (AMD EPYC, Intel Xeon).", "searches for saddles and their ends with a learned potential, and not DFT (134 atoms): 45 s on one shared H100.", "rev-vdW-DF2 force constants of an adsorbate by finite differences in our DFT code, 4 runs (134 atoms): 1,255 to 2,754 s each on 16 vCPUs (Intel Xeon)."]}